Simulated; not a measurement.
{"formula": "C2H3K2O5P", "space_group": "P2_1/c", "property": "lattice thermal conductivity", "of": {"temperature_K": 600}, "method": {"name": "the phonons' Boltzmann equation with three-phonon, four-phonon and isotope scattering, and wave-like tunnelling between branches, on forces from r²SCAN+rVV10", "program": "The DFT code, phono3py 4.13 and FourPhonon 1.3, with our own scripts for the force constants", "known_error": "In our tests near 300 K, some in PBEsol, crystals that were too anharmonic for this method or had imaginary modes came out at 0.3 to 4 times the measured value."}, "notes": ["An element's sites are numbered in the order in which the structure lists them.", "Wavevectors q are in the reciprocal axes of the conventional cell.", "The remaining notes are on the crystal's structure and ground state.", "The gap in r²SCAN+rVV10 is typically 20 to 30% too narrow, by our tests."], "caution": "Some of these results are doubtful; see the notes after them.", "structure": {"cell": {"a": 9.189, "b": 10.071, "c": 6.793, "beta": 96.65}, "sites": [["K", "4e", 0.0569, 0.2283, 0.0384], ["K", "4e", 0.4382, 0.202, 0.0331], ["H", "4e", 0.045, 0.5255, 0.7628], ["H", "4e", 0.2978, 0.6902, 0.1051], ["H", "4e", 0.4142, 0.5461, 0.1501], ["C", "4e", 0.1919, 0.5158, 0.2027], ["C", "4e", 0.3052, 0.5821, 0.0925], ["P", "4e", 0.2824, 0.5372, 0.8299], ["O", "4e", 0.069, 0.575, 0.2017], ["O", "4e", 0.1258, 0.5946, 0.7454], ["O", "4e", 0.2194, 0.0952, 0.7814], ["O", "4e", 0.2785, 0.1124, 0.3147], ["O", "4e", 0.3988, 0.609, 0.733]], "relaxed_in": "r²SCAN+rVV10", "starting_structure": "a measured one from the Crystallography Open Database"}, "values": {"conductivity_W_per_m_K": null}, "ground_state": {"method": "r²SCAN+rVV10", "program": "dft", "energy_above_hull_meV_per_atom": 105, "magnetic_order": "none"}, "notes_on_the_results": {"notes": ["The conductivity isn't settled, since the calculation gives its phonons a mean width of 17.1% of their frequencies, counting none as over 100%, which is too wide for the method, whose limit is 8%. That width may be the method's error, since the crystal has stiff bonds, with phonons up to 3085 cm⁻¹, and where such bonds swing, as in a molecular ion, this method can overstate four-phonon scattering. Without four-phonon scattering, whose calculated rates are unsure once they are so high, the mean width would be 5.0%. The fitted force constants give no imaginary phonon.", "The solution itself came to 0.96 W/(m K), as a mean over directions. That and the figures below may be far off, and count as no values. In our tests, crystals that were too anharmonic mostly came out at 0.4 to 0.9 times their measured conductivities, but CuI at 4 times. The force constants were fitted to the forces in 70 randomly displaced supercells, with Born charges found by perturbation theory with r²SCAN.", "By direction, the solution came to 1.20 W/(m K) along a, 1.06 along b and 0.64 along c, and its principal values are 0.62, 1.06 and 1.20. The lowest lies 3° from the normal to a and b.", "The heat capacity is 2.59 MJ/(m³ K). In displacements as large as classical thermal motion's, the cubic forces are 21% of the harmonic ones. The strongest bonds set that figure, which says little of a loosely held atom. Over all the modes, most of which carry little heat, the phonons' widths are on average 17.1% of their frequencies, and would be 5.0% without four-phonon scattering. Four-phonon collisions make 44% of the scattering of those that carry the heat.", "Half of the heat is carried by phonons below 39 cm⁻¹, and nine tenths below 155, in a spectrum that reaches 3085 and whose widest gap runs from 1626 to 2442. Half is carried by free paths of over 2.9 nm, in modes that hold 0.48% of the heat capacity. Half is carried by phonons that are faster than 2.4 km/s, and half by those that live longer than 1.1 ps. These medians follow whichever modes still carry the heat, so more scattering can raise them.", "By frequency, in steps of 50 cm⁻¹ from zero, the shares of the heat are 67, 16, 7, 3, 1, 0, 0, 0, 1 and 2%, with 3% above 500. By branch, counted from the lowest at each wavevector, the first 6 carry 27, 23, 17, 6, 1 and 1%, and the other 150 together 25%.", "These are the 8 modes with the largest shares of the heat on this mesh of 75 wavevectors, each with its number of equivalent wavevectors, its frequency, speed and lifetime, and their joint share: branch 3 at q = (1/5, 0, 0), ×2, 37 cm⁻¹, 4.8 km/s, 2.0 ps, 6.7%; branch 3 at q = (0, 0, 1/5), ×2, 41 cm⁻¹, 3.8 km/s, 1.9 ps, 6.0%; branch 2 at q = (1/5, 0, 0), ×2, 20 cm⁻¹, 2.8 km/s, 3.7 ps, 4.0%; branch 1 at q = (0, 1/3, 1/5), ×4, 33 cm⁻¹, 2.5 km/s, 1.6 ps, 4.0%; branch 1 at q = (1/5, 0, 0), ×2, 19 cm⁻¹, 2.7 km/s, 3.8 ps, 3.9%; branch 1 at q = (1/5, 1/3, 0), ×4, 32 cm⁻¹, 2.5 km/s, 1.3 ps, 3.4%; branch 2 at q = (1/5, 1/3, 0), ×4, 35 cm⁻¹, 2.5 km/s, 1.2 ps, 3.1%; branch 2 at q = (1/5, 0, −1/5), ×2, 30 cm⁻¹, 2.4 km/s, 2.8 ps, 3.0%. The modes nearest Γ also stand for the longer waves that the mesh misses, so their shares, and those of the lowest frequencies, depend on the mesh. The four-phonon rates are sampled at random, so the lifetime and share of a mode that is scattered mostly that way can be far off.", "It would be 18% higher without four-phonon scattering, the same with one isotope of each element, and the same by relaxation times, which treat every collision as resisting the flow. Tunnelling between modes gives 84% of it, or 0.81 W/(m K), which is left out of the shares of the heat above. Our own correction for the longest sound waves, which phono3py's mesh samples poorly, gives 3% of the conductivity. In grains of 100 nm, whose walls scatter every phonon, it is 0.96 W/(m K), or 100% as much. That includes 0.81 W/(m K) of tunnelling, which was calculated again with the walls' scattering added to the modes' widths. Of the heat in those grains, tunnelling aside, half is carried below 39 cm⁻¹ and nine tenths below 160, and the lowest three branches carry 66%. With tunnelling, the conductivity within such a grain is 1.19 W/(m K) along a, 1.06 along b and 0.63 along c. Tunnelling isn't calculated again for the mean values without four-phonon scattering and with one isotope of each element, but is held at 0.81 W/(m K).", "By the fitted force constants, the lowest optical mode at Γ is 42 cm⁻¹, with 38% of its kinetic energy on K (21% on K2 and 17% on K1), 38% on O (14% on O3), 12% on P and 10% on C; and the lowest mode of the waves that double the cell, at q = (0, 1/2, 0), is 30 cm⁻¹, with 38% of its kinetic energy on O, 35% on K (19% on K2 and 16% on K1), 14% on P and 11% on C. Under 40 cm⁻¹ the fit can be off by tens of cm⁻¹, and can hide a weak instability. A mode can be low because its atoms are heavy, so these shares needn't show which atom is held most loosely.", "At 600 K its phonons are strongly damped. Heat then also shifts their frequencies, which is left out, and can change the value by a third or more. The widths and the four-phonon share may be too high, and the conductivity too low, since the crystal has stiff bonds, with phonons up to 3085 cm⁻¹, and where such bonds swing, as in a molecular ion, this method can overstate four-phonon scattering. Hydrogen's zero-point motion is large, and its effect on the force constants is left out. In our test, r²SCAN gave LiH 1.5 times its measured conductivity, and NaH 3 times a pressed pellet's.", "A separate calculation of its harmonic spectrum, by frozen waves, found no imaginary mode at its own wavevectors."]}, "run_times": {"this_property": ["Drawing of randomly displaced supercells: 9 s on 4 vCPUs (AMD EPYC).", "r²SCAN+rVV10 single point, 74 runs: from 7 s (156 atoms, 1 k-point) to 48 s (260 atoms, 4 k-points) on 16 vCPUs, summing to 25 min.", "r²SCAN DFPT permittivity and Born charges with their ground state (52 atoms, 20 k-points, further k-points of its own for the field's response): 27 s on 16 vCPUs (AMD EPYC).", "phono3py and FourPhonon, phonon Boltzmann transport with three-phonon scattering and randomly sampled four-phonon processes, after a fit of force constants to given forces (52 atoms, 75 three-phonon q-points): 22 min on 16 vCPUs (AMD EPYC).", "Together these used 13 vCPU-hours."]}}